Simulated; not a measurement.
{"material": "amorphous SiO₂/largely crystalline HfO₂ with an oxide layer of 75% Sm and 25% Rb", "family": "dipole layers between amorphous silica and largely crystalline hafnia", "design": {"dopant": "Rb", "codopant": "Sm", "share": 75}, "added_cations_1e14_per_cm2": {"Rb": 1.81, "Sm": 5.44}, "method": "Learned potentials made this structure. NEP89 quenched the two films, and PET-MAD relaxed them, and then, with every mass set to 25 u, melted the middle of the stack at 5000 K, held it at 3200 K for 4.5 ps, cooled it to 1400 K in 9 ps and then to 100 K, and relaxed it. r²SCAN in our DFT code at 500 eV (PAW, Γ point, dipole correction) then relaxed it for up to 12 steps, towards 0.12 eV/Å. Atoms tagged 0 stayed where the potentials put them, and those tagged 2 moved as one body. The undoped stacks' and crystalline oxides' values were calculated beforehand in our DFT code, with the same PAW files. A threshold shift is the vacuum step of a blank, which is the same stack with a layer of HfO₂, less this stack's. The learned potential is poor for open 4f shells, so it melted Y in place of Sm, and only the DFT relaxation tells the two apart. There Sm is trivalent, with its 4f electrons held in the core, so their levels are left out of the gap.", "check_against_measurements": "This method missed its check: for six elements, differences between mean shifts were 0.32 V off, where 0.25 was allowed and predicting no change gives 0.44. That supports a large change's direction, and not its size. The other quantities are unchecked. No measured shift was compared for Rb. No measured shift was compared for Sm.", "limits": "There is no silicon channel, gate metal or fixed charge, and the layer was put at the interface by hand. The potentials have no explicit long-range electrostatics. PET-MAD's energies favour large dipoles more than r²SCAN's do, so it probably exaggerates differences between layers. The slab's free faces can set its gap. The melt's height is fixed by an assumed volume for each oxide, which the added thickness mostly repeats.", "note": "This is one small glass. Its step scatters from glass to glass by 0.6 to 1.2 V, depending on the layer, so only the mean of many is a prediction. A state's shares are as our DFT code divides it among the atoms, and another division would give other shares.", "caution": "Some of these results are doubtful; see the notes after them.", "zero_of_the_shifts": "The blank only adds HfO₂ to HfO₂, which should shift nothing, yet its vacuum step lies 0.26 ± 0.05 V from that of the stack with no layer, for an unknown cause. So the zero of these shifts is unsure by about that much, and those from the blank were mostly more negative than the measured ones.", "threshold_shift_of_all_cells_V": {"mean": -0.799, "standard_error": 0.088, "cells": 126, "mean_from_the_stack_with_no_layer": -0.53}, "r2SCAN": {"vacuum_step_hafnia_less_silica_eV": 0.961, "slab_gap_eV": 2.927, "highest_filled_state_shares": {"O": 0.93, "Si": 0.0, "Hf": 0.06, "Sm": 0.01, "Rb": 0.0}, "lowest_empty_state_shares": {"O": 0.61, "Si": 0.36, "Hf": 0.0, "Sm": 0.01, "Rb": 0.02}, "threshold_shift_V": -2.55, "largest_force_left_eV_per_angstrom": 0.085, "dopants": {"Rb": {"effective_coordination_number": 6.09, "oxygen_bond_angstrom": 3.016, "share_of_its_oxygens_on_Si": 0.71, "share_of_its_oxygens_on_Hf": 0.36}, "Sm": {"effective_coordination_number": 5.41, "oxygen_bond_angstrom": 2.312, "share_of_its_oxygens_on_Si": 0.24, "share_of_its_oxygens_on_Hf": 0.79}}, "Si_O_Si_bridges": 44, "oxygens_on_one_Si": 8, "O_O_bonds": 0}, "structure_from_the_learned_potentials": {"cell_angstrom": [10.5, 10.5, 29.0], "elements": "O Si O O Si O O O O O O O Si Si O O Si Si O O Si O O O O O O Si Si O Si Si O Si Si Si O Si O O O Si Si O O O O O Si Si O O Si Si O O O O O O Si O O O O Si O O O O Si O O O O Hf O O Hf O O O O O O O Hf O O O O O O Hf O O O O Hf O O O Hf Hf O O Hf Hf O O O O O O O O Hf O Hf O Hf Hf O Hf O Hf O Hf O Hf Hf O Hf O O Hf O Hf Hf O O Hf O Hf Sm O O O O O Sm O O Sm Rb Sm Sm O Sm Rb O O", "tags": "111010100010011100000100100111111011000101011111000100100001010010110010122222112211112221212122112212111122211111121222122221212111212122211211111111111111111111", "positions_angstrom": [[2.592, 4.35, 10.572], [1.534, 8.608, 13.203], [6.764, 1.431, 12.167], [10.174, 3.996, 5.209], [5.23, 1.235, 11.637], [6.128, 1.006, 5.686], [5.377, 1.497, 10.013], [4.032, 7.667, 8.31], [0.287, 7.834, 7.524], [8.171, 8.088, 7.874], [4.058, 2.028, 12.39], [9.475, 1.37, 5.6], [5.433, 10.312, 6.581], [3.195, 5.225, 9.399], [9.904, 8.771, 9.854], [8.949, 10.494, 11.738], [9.619, 8.668, 8.274], [2.504, 10.096, 6.842], [2.319, 4.42, 5.587], [2.261, 8.677, 6.04], [0.765, 8.012, 5.98], [6.969, 6.771, 10.024], [1.303, 0.606, 6.47], [10.314, 9.224, 5.369], [9.275, 7.804, 12.17], [5.412, 8.695, 6.263], [7.575, 3.194, 5.51], [10.12, 6.555, 12.821], [4.2, 8.749, 11.792], [4.71, 5.605, 9.911], [5.769, 6.173, 10.993], [8.144, 1.349, 11.333], [10.25, 3.968, 9.738], [4.936, 7.294, 7.006], [5.731, 4.818, 13.822], [10.149, 3.705, 11.348], [6.409, 2.52, 7.813], [6.594, 1.3, 8.874], [6.242, 6.45, 7.453], [0.835, 2.871, 11.987], [8.523, 5.543, 8.432], [9.805, 9.151, 11.437], [10.264, 0.127, 6.254], [7.954, 1.204, 9.704], [9.945, 5.191, 11.992], [3.175, 8.778, 13.076], [6.123, 5.081, 12.184], [5.138, 7.462, 11.781], [9.132, 2.937, 5.917], [0.816, 5.0, 5.841], [6.099, 10.469, 8.064], [2.208, 6.649, 9.32], [6.217, 2.586, 6.188], [9.75, 4.507, 8.306], [0.786, 9.48, 12.035], [9.269, 3.171, 7.521], [0.504, 5.069, 7.439], [4.152, 6.164, 6.129], [0.719, 6.55, 5.276], [3.16, 8.773, 10.575], [3.755, 4.588, 6.36], [6.285, 3.495, 14.664], [2.544, 9.824, 8.434], [3.454, 4.271, 7.924], [8.84, 2.763, 11.641], [7.463, 6.754, 8.446], [6.223, 6.092, 14.673], [5.008, 10.12, 11.919], [3.888, 0.28, 6.44], [4.923, 3.544, 5.861], [2.798, 8.209, 9.127], [9.679, 10.195, 7.716], [2.126, 0.989, 19.324], [2.849, 2.558, 21.771], [0.124, 2.55, 21.966], [4.254, 7.8, 22.261], [2.882, 0.801, 23.722], [8.133, 0.802, 23.723], [0.555, 5.45, 15.808], [9.978, 0.808, 20.176], [0.117, 6.047, 21.97], [8.127, 4.301, 23.737], [7.96, 5.866, 18.553], [7.382, 3.137, 18.142], [1.294, 9.3, 14.638], [1.829, 8.151, 18.492], [9.5, 4.297, 22.262], [2.878, 4.299, 23.732], [0.443, 0.795, 23.781], [6.298, 7.391, 17.227], [2.841, 6.044, 21.774], [4.293, 7.462, 20.107], [8.091, 6.044, 21.776], [5.678, 6.373, 19.153], [8.1, 2.56, 21.776], [0.124, 9.545, 21.962], [5.078, 9.733, 18.284], [10.351, 9.969, 17.885], [1.591, 2.549, 23.354], [8.13, 7.798, 23.727], [9.922, 7.953, 20.139], [5.689, 7.804, 23.791], [1.035, 8.662, 16.77], [8.931, 0.842, 18.339], [7.723, 9.524, 18.242], [6.917, 7.854, 19.944], [4.254, 4.301, 22.261], [6.842, 2.553, 23.358], [5.37, 9.549, 21.97], [5.204, 0.798, 15.917], [4.771, 0.904, 20.154], [9.142, 4.637, 16.179], [9.804, 7.509, 16.967], [10.204, 2.434, 18.087], [2.565, 10.375, 16.762], [0.439, 7.798, 23.786], [6.374, 2.395, 16.392], [5.693, 0.801, 23.784], [9.505, 7.796, 22.258], [5.686, 4.301, 23.79], [6.287, 9.76, 19.888], [4.259, 0.803, 22.258], [2.878, 7.798, 23.729], [6.837, 6.05, 23.362], [5.375, 2.554, 21.969], [6.035, 2.629, 19.695], [5.367, 6.052, 21.975], [6.393, 9.418, 16.483], [2.848, 9.548, 21.773], [9.255, 4.337, 18.196], [8.648, 7.751, 18.718], [5.439, 4.48, 20.027], [1.59, 9.545, 23.354], [9.757, 6.39, 14.359], [8.1, 9.548, 21.774], [0.887, 2.65, 19.851], [0.436, 4.296, 23.788], [9.51, 0.797, 22.256], [6.84, 9.55, 23.356], [1.401, 4.16, 14.639], [4.933, 2.38, 17.956], [1.586, 6.045, 23.358], [4.144, 5.86, 17.891], [3.745, 0.723, 18.201], [3.557, 10.306, 14.867], [4.12, 4.94, 13.993], [7.785, 1.036, 16.524], [1.2, 7.053, 12.858], [2.25, 3.944, 19.618], [0.615, 5.194, 17.828], [7.99, 6.69, 15.731], [7.319, 0.984, 19.694], [7.695, 8.774, 15.28], [2.388, 6.036, 19.242], [9.938, 1.998, 14.646], [1.011, 9.632, 19.884], [4.292, 6.619, 15.873], [4.701, 8.711, 15.47], [2.643, 3.824, 12.772], [2.116, 1.84, 9.606], [1.978, 6.954, 15.943], [9.857, 4.072, 20.139]]}, "structure_after_r2SCAN": {"cell_angstrom": [10.5, 10.5, 29.0], "elements": "O Si O O Si O O O O O O O Si Si O O Si Si O O Si O O O O O O Si Si O Si Si O Si Si Si O Si O O O Si Si O O O O O Si Si O O Si Si O O O O O O Si O O O O Si O O O O Si O O O O Hf O O Hf O O O O O O O Hf O O O O O O Hf O O O O Hf O O O Hf Hf O O Hf Hf O O O O O O O O Hf O Hf O Hf Hf O Hf O Hf O Hf O Hf Hf O Hf O O Hf O Hf Hf O O Hf O Hf Sm O O O O O Sm O O Sm Rb Sm Sm O Sm Rb O O", "tags": "111010100010011100000100100111111011000101011111000100100001010010110010122222112211112221212122112212111122211111121222122221212111212122211211111111111111111111", "positions_angstrom": [[2.61, 4.332, 10.515], [1.66, 8.765, 13.069], [6.836, 1.462, 12.147], [10.174, 3.996, 5.209], [5.334, 1.17, 11.608], [6.128, 1.006, 5.686], [5.39, 1.521, 10.006], [4.032, 7.667, 8.31], [0.287, 7.834, 7.524], [8.171, 8.088, 7.874], [4.14, 1.828, 12.467], [9.475, 1.37, 5.6], [5.433, 10.312, 6.581], [3.2, 5.236, 9.372], [9.935, 8.814, 9.828], [9.073, 10.622, 11.677], [9.619, 8.668, 8.274], [2.504, 10.096, 6.842], [2.319, 4.42, 5.587], [2.261, 8.677, 6.04], [0.765, 8.012, 5.98], [6.976, 6.83, 9.993], [1.303, 0.606, 6.47], [10.314, 9.224, 5.369], [9.377, 7.927, 12.13], [5.412, 8.695, 6.263], [7.575, 3.194, 5.51], [10.28, 6.681, 12.696], [4.31, 8.736, 11.741], [4.726, 5.609, 9.851], [5.801, 6.163, 10.925], [8.21, 1.442, 11.302], [10.299, 3.974, 9.711], [4.936, 7.294, 7.006], [5.968, 4.963, 13.689], [10.207, 3.783, 11.338], [6.409, 2.52, 7.813], [6.594, 1.3, 8.874], [6.242, 6.45, 7.453], [0.861, 2.932, 12.006], [8.523, 5.543, 8.432], [9.9, 9.265, 11.393], [10.264, 0.127, 6.254], [7.966, 1.247, 9.68], [10.053, 5.312, 11.88], [3.303, 8.874, 13.008], [6.253, 5.044, 12.019], [5.148, 7.39, 11.769], [9.132, 2.937, 5.917], [0.816, 5.0, 5.841], [6.099, 10.469, 8.064], [2.21, 6.664, 9.315], [6.217, 2.586, 6.188], [9.75, 4.507, 8.306], [0.922, 9.609, 11.859], [9.269, 3.171, 7.521], [0.504, 5.069, 7.439], [4.152, 6.164, 6.129], [0.719, 6.55, 5.276], [3.253, 8.794, 10.538], [3.755, 4.588, 6.36], [6.623, 3.711, 14.517], [2.544, 9.824, 8.434], [3.454, 4.271, 7.924], [8.858, 2.879, 11.579], [7.463, 6.754, 8.446], [6.466, 6.328, 14.362], [5.227, 10.04, 11.761], [3.888, 0.28, 6.44], [4.923, 3.544, 5.861], [2.809, 8.218, 9.132], [9.679, 10.195, 7.716], [2.512, 1.314, 19.019], [3.28, 2.832, 21.544], [0.554, 2.824, 21.739], [4.684, 8.074, 22.034], [3.312, 1.075, 23.495], [8.564, 1.076, 23.495], [0.833, 5.653, 15.675], [10.367, 1.066, 19.946], [0.548, 6.32, 21.743], [8.558, 4.575, 23.51], [8.256, 6.168, 18.2], [7.741, 3.379, 17.992], [1.372, 9.561, 14.428], [2.238, 8.409, 18.14], [9.931, 4.571, 22.034], [3.308, 4.572, 23.504], [0.873, 1.069, 23.554], [6.486, 7.705, 17.0], [3.271, 6.318, 21.547], [4.711, 7.829, 19.89], [8.521, 6.318, 21.549], [6.017, 6.647, 18.934], [8.531, 2.834, 21.548], [0.555, 9.819, 21.735], [5.42, 10.025, 18.018], [10.67, 10.224, 17.631], [2.022, 2.823, 23.126], [8.561, 8.072, 23.5], [10.356, 8.169, 19.901], [6.119, 8.078, 23.564], [1.3, 8.923, 16.511], [9.263, 1.079, 18.179], [8.076, 9.763, 18.038], [7.309, 8.097, 19.713], [4.684, 4.575, 22.034], [7.273, 2.826, 23.131], [5.8, 9.823, 21.742], [5.472, 1.134, 15.788], [5.108, 1.165, 19.915], [9.459, 4.768, 16.015], [10.15, 7.722, 16.773], [10.51, 2.682, 17.868], [2.856, 10.69, 16.493], [0.869, 8.072, 23.559], [6.724, 2.664, 16.26], [6.124, 1.075, 23.556], [9.936, 8.07, 22.031], [6.117, 4.575, 23.563], [6.601, 9.983, 19.645], [4.69, 1.077, 22.03], [3.309, 8.072, 23.501], [7.268, 6.324, 23.134], [5.805, 2.827, 21.741], [6.366, 2.877, 19.532], [5.797, 6.326, 21.748], [6.725, 9.718, 16.238], [3.278, 9.822, 21.546], [9.551, 4.565, 18.036], [9.034, 8.026, 18.528], [5.79, 4.748, 19.823], [2.021, 9.819, 23.126], [10.016, 6.509, 14.236], [8.53, 9.822, 21.547], [1.252, 2.894, 19.607], [0.867, 4.57, 23.56], [9.941, 1.071, 22.029], [7.271, 9.824, 23.128], [1.656, 4.25, 14.599], [5.287, 2.708, 17.775], [2.017, 6.319, 23.13], [4.462, 6.125, 17.724], [4.126, 1.032, 17.89], [3.838, 10.698, 14.556], [4.366, 5.026, 13.914], [8.073, 1.253, 16.352], [1.343, 7.214, 12.643], [2.632, 4.142, 19.343], [0.907, 5.451, 17.655], [8.206, 6.834, 15.649], [7.647, 1.215, 19.506], [8.047, 8.994, 15.108], [2.676, 6.3, 19.12], [10.323, 2.039, 14.732], [1.506, 9.89, 19.648], [4.541, 6.951, 15.664], [5.087, 9.071, 15.122], [2.822, 3.856, 12.761], [2.038, 1.791, 9.688], [2.202, 7.208, 15.601], [10.247, 4.359, 19.924]]}, "notes_on_the_results": {"known_limit": "Where our DFT code holds a lanthanide's 4f shell in the core, it uses pslibrary's PAW files with an added f projector. That projector was set by agreement with VASP, so a repeat in VASP isn't wholly independent. "}, "run_times": ["melt and quench of 2 cells with the learned potential PET-MAD, 64 runs (162 atoms): 2,104 to 6,999 s each on 4 vCPUs (AMD EPYC, Intel Xeon).", "r²SCAN relaxation in our DFT code, 127 runs (162 atoms): 196 to 1,359 s each on 16 vCPUs (AMD EPYC, Intel Xeon).", "HSE06 single point in our DFT code, 4 runs (162 atoms): 490 to 1,117 s each on 16 vCPUs (AMD EPYC, Intel Xeon)."]}